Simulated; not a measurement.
{"formula": "CsZnCrCl6", "space_group": "P312", "property": "effective masses", "method": {"name": "r²SCAN+U+rVV10 without spin–orbit coupling or phonons, as the bare bands' conductivity masses, averaged over each edge's carriers at 300 K", "program": "The DFT code and BoltzTraP2 26.3.1"}, "notes": ["A carrier's mass is the harmonic mean over directions.", "The distance to the next band is the least at one k-point, among the states within 0.1 eV of the edge.", "The masses are averaged over magnetic domains.", "The moments are held in their order, which a real crystal may have lost at 300 K. Another order, even of nearly the same energy, can halve or double a heavy mass.", "Values are capped at 50 mₑ. A heavier mass is only rough, and the interpolation's noise can make it far too light.", "These masses can depend strongly on the U, and with the same U two codes differed by a quarter in one of our tests. Real carriers in such a crystal may hop as small polarons, which are left out.", "The remaining notes are on the crystal's structure and ground state.", "In our tests on five chlorides and bromides, the gap in r²SCAN with a U was up to 1.5 eV too narrow.", "r²SCAN+U+rVV10 can choose the wrong magnetic order, or give one to a crystal that really has none."], "caution": "Some of these results are doubtful; see the notes after them.", "structure": {"cell": {"a": 6.21, "c": 7.82}, "sites": [["Cs", "1a", 0, 0, 0], ["Zn", "1d", "1/3", "2/3", 0.5], ["Cr", "1f", "2/3", "1/3", 0.5], ["Cl", "6l", 0.3701, 0.0112, 0.326]], "relaxed_in": "r²SCAN+U+rVV10 (U = 1 eV on Cr)", "starting_structure": "a calculated one from the Alexandria database"}, "values": {"electron_mass_mₑ": 45, "electron_masses_by_direction_mₑ": {"in the ab plane": 42, "along c": "over 50"}, "electron_density_of_states_mass_mₑ": 18, "effective_density_of_conduction_states_at_300_K_per_cm3": 1.8e+21, "distance_to_the_next_conduction_band_of_its_spin_eV": 0.0, "hole_mass_mₑ": 21, "hole_masses_by_direction_mₑ": {"in the ab plane": 14, "along c": "over 50"}, "hole_density_of_states_mass_mₑ": 11, "effective_density_of_valence_states_at_300_K_per_cm3": 9.6e+20, "distance_to_the_next_valence_band_of_its_spin_eV": 0.02}, "ground_state": {"method": "r²SCAN+U+rVV10", "program": "dft", "energy_above_hull_meV_per_atom": 46, "magnetic_order": "antiferromagnetic", "kind_of_order_is_decided_in_this_method": false}, "notes_on_the_results": {"notes": ["Electrons: 41.6 mₑ in the ab plane and 54 along c, with a harmonic mean of 45.1. Their density-of-states mass, with all bands and valleys, is 17.5 mₑ. At the edge's own wavevector, the next band of its spin lies 0.06 eV higher. Among the states within 0.1 eV of the edge, that vertical distance falls to zero.", "Holes: 14.4 mₑ in the ab plane and 180 along c, with a harmonic mean of 20.7. Their density-of-states mass, with all bands and valleys, is 11.3 mₑ. At the edge's own wavevector, the next band of its spin lies 0.13 eV lower. Among the states within 0.1 eV of the edge, that vertical distance falls to about 0.02 eV.", "The magnetic cell is twice as large as the crystal's primitive cell. That folds the bands, so the next band can be the same one, brought from another wavevector.", "The remaining notes are on the crystal's structure and ground state.", "The magnetic order is undecided, since the lowest states are too close to rank with confidence.", "The gap depends on the order: in r²SCAN+U+rVV10 and on the same k-points, another state, with a net moment of 3.0 μB per formula unit, has a gap that is 0.07 eV narrower."], "on_the_method": {"known_error": "We have no test on magnets or on bands as narrow as its electrons' and holes', whose masses depend strongly on the functional and the U, and whose real carriers often hop as small polarons."}}, "run_times": {"this_property": ["r²SCAN+U+rVV10 single point with band energies, 5 runs (18 atoms, 96 k-points, spin-polarised): from 21 s (bands at 1 k-point) to 3.9 min (bands at 320 k-points) on 16 vCPUs (Intel Xeon), summing to 10 min.", "BoltzTraP2, band interpolation and Boltzmann transport (18 atoms, 20 bands, 171 irreducible k-points): 5 s on 4 vCPUs (Intel Xeon).", "Together these used 2.7 vCPU-hours."]}}